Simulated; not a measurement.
{"formula": "Ba2PdH6", "space_group": "Cmce", "property": "spin–orbit splittings at the band edges", "method": {"name": "r²SCAN with spin–orbit coupling", "program": "dft", "known_error": "In our tests on 11 semiconductors with no atom heavier than tellurium, r²SCAN's split-off energies were typically 5% under the measured ones (in Carrier and Wei, arXiv:cond-mat/0403409), while its gaps are usually too narrow, and its spin splittings have had only one test against measurement (Sakano et al., arXiv:1205.3005)."}, "notes": ["The bands, and so the gap, were made self-consistent with spin–orbit coupling, with no atom moved.", "The crystal has an inversion, which with time reversal keeps every level twofold, so no band's spins are split.", "Coordinates of k are in the reciprocal axes of the conventional cell.", "The remaining notes are on the crystal's structure and ground state.", "The gap in r²SCAN is typically 20 to 30% too narrow, by our tests."], "values": {"r²SCAN_gap_without_the_coupling_eV": 1.81, "r²SCAN_gap_with_the_coupling_eV": 1.8, "valence_top_at": "near k = (0, 0.22, 0.26)", "conduction_bottom_at": "near k = (1, 0, 0.44)", "valence_spin_splitting_meV": 0, "valence_spin_splitting_coefficient_α_eV_Å": 0, "conduction_spin_splitting_meV": 0, "conduction_spin_splitting_coefficient_α_eV_Å": 0}, "structure": {"cell": {"a": 14.698, "b": 5.941, "c": 5.941}, "sites": [["Ba", "8d", 0.3573, 0, 0], ["Pd", "4a", 0, 0, 0], ["H", "8d", 0.1127, 0, 0], ["H", "8e", 0.25, 0.2497, 0.25], ["H", "8f", 0, 0.199, 0.801]], "relaxed_in": "r²SCAN", "starting_structure": "a guess, made by putting other elements into another crystal's structure, and relaxing or resizing it with learned potentials"}, "ground_state": {"method": "r²SCAN", "program": "dft", "energy_above_hull_meV_per_atom": 0, "magnetic_order": "none"}, "notes_on_the_results": {"notes": ["Without the coupling, neither edge is a threefold level that lies clear of the other bands, so no split-off energy is given."]}, "run_times": {"this_property": ["r²SCAN+SOC single point with band energies (18 atoms, 36 k-points, with a search for the band edges over many further k-points): 14 s on 16 vCPUs (AMD EPYC)."]}}